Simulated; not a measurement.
{"series": "The residual resistivity of silicides with C on sites of the other element, about 6 for each 100 of all the crystal's sites", "what_changes": "the host", "about": "These values are gathered from the members' own records, and the series may have further members that aren't given here. A pair of members is compared in the methods that have both. The methods disagree on it if two put it in opposite orders, each by more than any stated margin, and it's otherwise too close to tell if one is within that margin. Signs are counted likewise. A percentage is null where the mean size is within the margin. Agreement between methods doesn't show that they're right.", "quantities": [{"quantity": "the residual resistivity, in µΩ·cm", "methods_and_checks": ["The Kubo–Greenwood formula on plane-wave DFT in VASP, with our own extrapolation from an added scattering rate η to none, in three random supercells of about 200 sites, with their atoms at rest after relaxations by a learned potential and then PBEsol. The cells' scatter leaves a value unsure by several per cent or more, in all the methods alike, so close members' order is unsure. We didn't calculate whether a crystal would hold so much disorder. We compared about 680 of our results with about 3 defects for each 100 sites, in PBEsol, with the dilute limit by another method and program, which they needn't match exactly. In hosts with ample carriers, about 530 defects with no spin gave a median of 0.99 times that limit, with four fifths between 0.78 and 1.22 times, and all between 0.3 and 2.5. Another 70 weak scatterers, whose limit is under 5 µΩ·cm, gave 0.8 to 2.3 times, and 34 that were run with spin 0.2 to 1.9. In semimetals and other hosts with few carriers, 46 gave 0.1 to 3.3 times. That leaves out the cases that we call unresolved and ten whose guests lay in another place, and no larger amount was compared. The functionals share these errors, so their spread is no bound on them. This method narrowly passed its lab check on crystals. r²SCAN (or PBEsol, for three with moments) was off by a factor of 1.32 on average, where our limit for passing is 1.35, against the measured residual resistivities of 21 crystals with 2 to 26% of vacancies or solutes. It gave 0.6 to 1.3 times the measured value, but 3.5 times for one nitride whose perfect crystal is unstable. It put in the right order all ten pairs that differ only in amount, and whose measured values differ by over 20%. None had interstitials or exchanged atoms, and none was of NiAl, TiN, Ru, Mo, Rh or Ir."], "members": [{"member": "Mo3Si (A15), with 6.2 for each 100 of all its sites, which is 8% of its Mo sites", "note": "In the relaxation up to 12 of a cell's atoms on sites moved by over 0.6 Å, so many of its defects may have changed their form, and the name says only how they began.", "r²SCAN": 91.0, "PBEsol": 89.9, "LDA": 89.6}, {"member": "RuSi (CsCl type), with 6.1 for each 100 of all its sites, which is 12% of its Ru sites", "note": "In the relaxation up to 11% of a cell's atoms on sites moved by over 0.6 Å, so the lattice has partly rebuilt itself, and the name says only how it began.", "r²SCAN": 153.0, "PBEsol": 147.0, "LDA": 144.0}], "agreement": {"margin": 2.0, "all methods": {"on_each_member's_sign": {"agree": 2, "disagree": 0}, "on_each_pair's_order": {"agree": 1, "disagree": 0}}, "PBEsol against r²SCAN": {"on_each_member's_sign": {"agree": 2, "disagree": 0}, "on_each_pair's_order": {"agree": 1, "disagree": 0}, "mean_difference": -3.55, "mean_absolute_difference_as_percent_of_the_mean_size": 2.9, "mean_absolute_difference_in_changes_between_members_as_percent_of_their_mean_size": 7.9}, "LDA against r²SCAN": {"on_each_member's_sign": {"agree": 2, "disagree": 0}, "on_each_pair's_order": {"agree": 1, "disagree": 0}, "mean_difference": -5.2, "mean_absolute_difference_as_percent_of_the_mean_size": 4.3, "mean_absolute_difference_in_changes_between_members_as_percent_of_their_mean_size": 12.3}}}]}